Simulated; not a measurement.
{"formula": "NaCuSc2Cl8", "space_group": "P-1", "property": "refractive index and optical absorption", "method": {"name": "r²SCAN+rVV10 by independent particles, moved to HSE06's gap, without excitons, local fields, phonons or spin–orbit coupling", "program": "dft", "known_error": "In our tests on 54 crystals with direct gaps over 1.2 eV, it missed the refractive index measured below the gap by 3% on average, while Abbe numbers were about a quarter too high, and absorption near the edge was often only half the measured."}, "notes": ["The onsets share the error of HSE06's gap. In our tests on 80 compounds of Cu or Ag, HSE06 missed the measured gap by 0.35 eV on average, and was usually too narrow.", "The remaining notes are on the crystal's structure and ground state.", "r²SCAN binds monovalent Cu in halides too weakly against divalent Cu and the metal, by 0.3 to 0.5 eV for each Cu atom in our tests against measurement. So it makes the real CuCl, CuBr and CuI unstable, and halides with less Cu too stable.", "r²SCAN+rVV10 puts Cu's and Ag's filled d levels too high, so such a compound's gap is typically 1 to 2 eV too narrow, and can close."], "caution": "Some of these results are doubtful; see the notes after them.", "structure": {"cell": {"a": 6.236, "b": 6.785, "c": 7.433, "alpha": 85.38, "beta": 89.75, "gamma": 66.79}, "sites": [["Na", "1a", 0, 0, 0], ["Cu", "1b", 0, 0, 0.5], ["Sc", "2i", 0.0154, 0.4893, 0.2552], ["Cl", "2i", 0.1983, 0.759, 0.7202], ["Cl", "2i", 0.2497, 0.274, 0.0049], ["Cl", "2i", 0.2571, 0.273, 0.5285], ["Cl", "2i", 0.2482, 0.6982, 0.2476]], "relaxed_in": "r²SCAN+rVV10", "starting_structure": "a calculated one from the Alexandria database"}, "values": {"refractive_index_at_long_wavelengths": 1.83, "electronic_permittivity": 3.33, "refractive_index_at_589_nm": 1.88, "refractive_index_at_589_nm_by_polarisation": {"nearly perpendicular to the bc plane": 1.79, "nearly perpendicular to the ab plane": 1.87, "at 12° from b": 1.99}, "birefringence_at_long_wavelengths": 0.138, "birefringence_at_589_nm": 0.197, "abbe_number": null, "onset_of_direct_absorption_at_1_per_μm_eV": 3.1, "onset_above_band_gap_eV": 0.55, "onset_of_direct_absorption_at_10_per_μm_eV": 3.19, "direct_absorption_at_589_nm_per_μm": 0, "efficiency_of_an_ideal_solar_cell_0.5_μm_thick_by_direct_absorption_percent": 3.3}, "ground_state": {"method": "r²SCAN+rVV10", "program": "dft", "energy_above_hull_meV_per_atom": 53, "magnetic_order": "none"}, "notes_on_the_results": {"notes": ["Every transition is moved up by 1.44 eV, which makes the least direct gap 2.55 eV, as in HSE06. That is also its band gap.", "The transition across r²SCAN+rVV10's least direct gap, at Γ, is forbidden or nearly so: its Kane energy 2|p|²/m is under 0.01 eV. No transition at that point up to 3.0 eV higher has a mean Kane energy of 1 eV.", "Direct absorption that is under 1 per μm, but can still matter in a thick piece, begins at the least direct gap of 2.55 eV.", "Some polarisation reaches 1 per μm at 3.09 eV, and at 3.25 eV all of them do, a spread of 0.16 eV. The first polarisation lies at 10° from b and the last at 38° from a, 89° apart.", "Up to 10 eV, the mean ε₂, smoothed by 0.1 eV, has peaks of 1.4 at 3.4 eV, 2.8 at 6.2 eV and 5.4 at 8.4 eV.", "The mean index rises by 0.0585 from 656 to 486 nm, for an Abbe number of 15.1, which doesn't count, since the crystal absorbs at or near those wavelengths.", "Sunlight (AM1.5G) offers 5.6 mA/cm² above the band gap of 2.55 eV, of which a film 500 nm thick on a mirror, with no reflection at its front, absorbs 1.6. With only the radiative loss of a perfect absorber with that gap, a film's efficiency would be 3.3%. That is as uncertain as the absorption near the edge.", "The shift exceeds the gap that it corrects, so the strength of the absorption near the edge is uncertain. Local fields would lower the index and the absorption most for light polarised perpendicular to its layers. In our tests on four layered semiconductors, that index less the one within the layers was 0.2 to 0.6 too high, so a large birefringence may be half the real one, and a small one many times too small or of the wrong sign."]}, "run_times": {"this_property": ["HSE06 single point with band energies (12 atoms, 60 k-points, bands at 6 k-points): 30 s on 32 vCPUs (Intel Xeon).", "r²SCAN+rVV10 single point with independent-particle optics (12 atoms, 60 k-points, 117 bands, k·p interpolation between the k-points): 30 s on 16 vCPUs (Intel Xeon).", "r²SCAN+rVV10 single point with independent-particle optics (12 atoms, 60 k-points, 1 k-point for the optics, 29 empty bands): 22 s on 16 vCPUs (Intel Xeon).", "Together these used 30 vCPU-minutes."]}}